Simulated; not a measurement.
{"formula": "EuBiVO5", "space_group": "P-1", "property": "band gap", "method": {"name": "HSE06, without phonons or spin–orbit coupling", "program": "our DFT code", "known_error": "In our tests on three rock-salt chalcogenides of divalent europium, HSE06's gap was 1 to 1.5 eV narrower than the measured one, and we have no test on its other compounds."}, "notes": ["The least direct gap is taken within one spin.", "With divalent europium this gap depends on the code: VASP's is usually about 0.3 eV narrower than our DFT code's.", "Spin–orbit coupling, which is left out, may narrow or close this gap.", "In our tests on 266 insulators with bismuth, it took 0.45 eV off the gap in the median, and up to 1.7.", "HSE06's band edges were sought on its k-mesh, at points where the ground state's bands lie at or near their edges, and where its own levels pointed to a narrower gap. So a place that symmetry doesn't fix is usually taken from those bands, and is only rough.", "HSE06 with spin–orbit coupling isn't set up here for magnets.", "Coordinates of k are in the reciprocal axes of the conventional cell.", "The remaining notes are on the crystal's structure and ground state.", "r²SCAN can make the volume of a compound of divalent Eu 5% too small.", "r²SCAN can choose the wrong magnetic order in a metal."], "caution": "The crystal's structure or ground state is in some doubt; see the notes after the results.", "values": {"band_gap_eV": 0.89, "gap_type": "indirect, but nearly direct", "valence_top_at": "Γ", "conduction_bottom_at": "near k = (−0.31, 0.21, 0.29)", "least_direct_gap_eV": 0.91, "least_direct_gap_at": "near k = (−0.31, 0.21, 0.29)", "band_gap_with_spin_orbit_eV": null}, "structure": {"cell": {"a": 5.729, "b": 6.984, "c": 7.125, "alpha": 104.33, "beta": 111.44, "gamma": 99.31}, "sites": [["Eu", "2i", 0.1847, 0.1089, 0.3278], ["Bi", "2i", 0.4136, 0.7446, 0.972], ["V", "2i", 0.1869, 0.6577, 0.3783], ["O", "2i", 0.0492, 0.4042, 0.2119], ["O", "2i", 0.0439, 0.2181, 0.6183], ["O", "2i", 0.2536, 0.9972, 0.9669], ["O", "2i", 0.3929, 0.6745, 0.6339], ["O", "2i", 0.3917, 0.8106, 0.3072]], "relaxed_in": "r²SCAN", "starting_structure": "a calculated one from the Open Quantum Materials Database"}, "ground_state": {"method": "r²SCAN", "program": "our DFT code", "energy_above_hull_meV_per_atom": 0, "band_gap_eV": 0.0, "band_gap_with_spin_orbit_eV": 0.0, "magnetic_order": "ferromagnetic", "kind_of_order_is_decided_in_this_method": false}, "notes_on_the_results": {"notes": ["Both edges belong to the majority spin.", "The structure was relaxed as a metal's, since r²SCAN leaves it no gap.", "The remaining notes are on the crystal's structure and ground state.", "The magnetic order is undecided, since the lowest states are too close to rank with confidence.", "r²SCAN puts europium's filled 4f states too high, which often closes a gap, and then makes its magnetic order unreliable. In that functional the crystal's electrons nearly fill whole bands, so the real one may well be a semiconductor.", "Spin–orbit coupling takes the ground state's density of states at the Fermi level from 0.42 to 0.67 per eV per atom. So large a change may come from a sharp peak, and is then unreliable."]}, "run_times": {"this_property": ["Our DFT code, HSE06 single point with band energies, 2 runs (16 atoms, 80 k-points, spin-polarised): 86 s (bands at 8 k-points) and 89 s (bands at 14 k-points) on 32 vCPUs (Intel Xeon).", "Our DFT code, PBEsol+U single point (16 atoms, 12 k-points, spin-polarised): 13 s on 4 vCPUs (Intel Xeon).", "Our DFT code, HSE06 single point (16 atoms, 80 k-points, spin-polarised): 71 s on 32 vCPUs (Intel Xeon).", "Together these used 2.2 vCPU-hours."]}}